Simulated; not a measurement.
{"formula": "Y2OSe2", "space_group": "Ibam", "property": "electric field gradients and quadrupole couplings", "method": {"name": "r²SCAN", "program": "dft", "known_error": "In our tests on 74 crystals, 83 quadrupole couplings of various elements lay typically 10% from the measured ones, and within 25% four times in five, though small ones can be far off."}, "notes": ["The gradients are for atoms at rest. Vzz is the tensor's principal value of largest size. A coupling is the size of eQVzz/h, for the isotope's tabulated quadrupole moment Q (Stone, IAEA, INDC(NDS)-0833, 2021)."], "caution": "Some of these results are doubtful; see the notes after them.", "structure": {"cell": {"a": 6.775, "b": 11.009, "c": 5.717}, "sites": [["Y", "8j", 0.205, 0.0991, 0], ["O", "4a", 0, 0, 0.25], ["Se", "8j", 0.1436, 0.3549, 0]], "relaxed_in": "r²SCAN", "starting_structure": "a calculated one from the Alexandria database"}, "values": {"sites": {"Y": {"Vzz_1e21_V_per_m2": 7.98, "asymmetry": 0.99}, "O": {"Vzz_1e21_V_per_m2": -0.68, "asymmetry": 0.04, "Vzz_axis": "along c", "isotope": "17O", "quadrupole_coupling_size_MHz": 0.419, "highest_NQR_line_MHz": 0.126}, "Se": {"Vzz_1e21_V_per_m2": -2.64, "asymmetry": 0.77}}}, "ground_state": {"method": "r²SCAN", "program": "dft", "energy_above_hull_meV_per_atom": 58, "magnetic_order": "none"}, "notes_on_the_results": {"notes": ["By Löwdin's projections, O's p orbital along the axis of Vzz holds 1.67 electrons, and the two across it 1.67 each on average. These counts move charge from anions to cations, so they compare only between sites with like neighbours, and to about 0.03 electron. In our tests an imbalance of under 0.2 electron followed the gradient poorly.", "Where the asymmetry is near 1, Vzz's sign and axis say little.", "The remaining notes are on the crystal's structure and ground state.", "Another structure of this formula, one built by analogy with a form of Gd₂OSe₂, in space group Pnma, lies 44 meV per atom below the crystal.", "At its size, the gap in r²SCAN is typically 20 to 40% too narrow, by our tests, and can be under half the real one."]}, "run_times": {"this_property": ["r²SCAN single point with electric field gradients (10 atoms, 200 k-points): 15 s on 4 vCPUs (AMD EPYC).", "r²SCAN single point (10 atoms, 200 k-points): 25 s on 4 vCPUs (AMD EPYC).", "Together these used 2.7 vCPU-minutes."]}}